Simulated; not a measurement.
{"formula": "RbVO2(SeO4)·3H2O", "space_group": "P2_1", "property": "relaxed structure and formation energy", "method": {"name": "r²SCAN", "program": "dft", "known_error": "On oxides and halides in our tests, it missed measured formation enthalpies by 0.07 eV per atom and volumes by 1% on average. Its competing phases and elements may have used any of our builds. Put on one zero, their energies agreed within 0.13 meV per atom in nine of ten, but about one magnetic run in fifty ended in another state."}, "notes": ["The hull is built from a list of measured and predicted phases of these elements, in the same method. Most of those were relaxed by a learned potential and then loosely by DFT, which in a few left the potential's cell as it was.", "In our tests the cohesive energies of 22 transition metals missed by 0.4 eV per atom on average, and a compound carries its elements' errors in proportion.", "The formation energy leaves out zero-point energy, which matters with so much hydrogen.", "A label such as H1 counts that element's sites, in the structure's order.", "Our list of phases has no other structure of this formula, so none was compared.", "In a chromate or an alkali metal's vanadate, the gap in r²SCAN can be too wide, as four were by 15 to 23% in our tests."], "structure": {"cell": {"a": 6.376, "b": 9.924, "c": 6.855, "beta": 108.15}, "sites": [["Rb", "2a", 0.1795, 0.0012, 0.1766], ["V", "2a", 0.1239, 0.3469, 0.3886], ["H", "2a", 0.0258, 0.114, 0.6453], ["H", "2a", 0.1872, 0.6162, 0.2774], ["H", "2a", 0.2771, 0.5522, 0.6913], ["H", "2a", 0.3201, 0.4205, 0.8134], ["H", "2a", 0.3925, 0.6782, 0.0878], ["H", "2a", 0.4739, 0.203, 0.6876], ["Se", "2a", 0.4188, 0.8511, 0.7336], ["O", "2a", 0.047, 0.297, 0.1531], ["O", "2a", 0.066, 0.5594, 0.294], ["O", "2a", 0.1655, 0.8778, 0.5705], ["O", "2a", 0.1863, 0.2073, 0.5236], ["O", "2a", 0.2191, 0.4607, 0.6898], ["O", "2a", 0.3773, 0.7112, 0.2157], ["O", "2a", 0.4313, 0.401, 0.415], ["O", "2a", 0.4525, 0.6916, 0.7909], ["O", "2a", 0.4686, 0.9469, 0.9338]], "relaxed_in": "r²SCAN", "before_relaxation": {"source": "a calculated one from the Materials Project", "space_group": "P2_1", "cell": {"a": 6.474, "b": 10.231, "c": 6.91, "beta": 108.77}, "sites": [["Rb", "2a", 0.1862, 0, 0.1803], ["V", "2a", 0.1213, 0.3458, 0.3954], ["H", "2a", 0.0269, 0.1078, 0.6535], ["H", "2a", 0.186, 0.6083, 0.2718], ["H", "2a", 0.2762, 0.5525, 0.6911], ["H", "2a", 0.3117, 0.4231, 0.817], ["H", "2a", 0.3616, 0.6998, 0.0755], ["H", "2a", 0.4791, 0.2065, 0.7009], ["Se", "2a", 0.423, 0.8466, 0.7317], ["O", "2a", 0.0389, 0.2903, 0.1579], ["O", "2a", 0.0634, 0.5529, 0.2863], ["O", "2a", 0.1692, 0.882, 0.5689], ["O", "2a", 0.1868, 0.2097, 0.5405], ["O", "2a", 0.2149, 0.4633, 0.6897], ["O", "2a", 0.3643, 0.7112, 0.2169], ["O", "2a", 0.4283, 0.3991, 0.4168], ["O", "2a", 0.4482, 0.6878, 0.7805], ["O", "2a", 0.4807, 0.9333, 0.9434]]}}, "values": {"formation_energy_eV_per_atom": -1.38, "energy_above_hull_meV_per_atom": 1, "cohesive_energy_eV_per_atom": 4.02, "band_gap_eV": 3.25, "gap_is_direct": false, "least_direct_gap_eV": 3.26, "density_g_per_cm3": 2.94, "volume_Å3_per_atom": 11.45, "magnetic_order": "none", "dimensions_of_bonding": 3, "is_polar": true, "nearest_neighbours_Å": {"H–O": 0.97, "V–O": 1.61, "Se–O": 1.62, "Rb–O": 2.89}, "neighbours": {"Rb": "10 O at 2.89 to 3.26 Å [1 more O at 3.68 Å]", "V": "6 O (2 at 1.61 to 1.64 and 4 at 1.97 to 2.26 Å, the nearest two 104° apart) [VO₆ octahedron, uneven bonds, angles 76 to 104°]", "H1, H3, H4 and H6": "1 O at 0.98 Å, facing 1 O at 1.77 to 1.85 Å (O–H···O 148 to 177°)", "H2": "1 O at 0.99 Å, facing 1 O at 1.69 Å (O–H···O 173°)", "H5": "1 O at 0.97 Å, facing 1 O at 2.19 Å (O–H···O 156°)", "Se": "4 O (1 at 1.62, 1 at 1.63 and 2 at 1.67 Å) [SeO₄ tetrahedron, angles 99 to 113°]", "O1": "1 V at 1.61 Å and 2 Rb at 3.04 and 3.05 Å", "O2 and O5": "2 H at 0.98 to 0.99 Å (103 to 109° apart), 1 V at 2.20 to 2.26 Å and 1 Rb at 2.98 to 3.17 Å", "O3 and O7": "1 Se at 1.67 Å, 1 V at 1.97 to 1.99 Å (Se–O–V 127 to 129°) and 1 Rb at 2.99 to 3.26 Å", "O4": "1 V at 1.64 Å and 1 Rb at 3.13 Å", "O6": "2 H at 0.97 and 0.98 Å (104° apart) and 1 Rb at 3.12 Å", "O8 and O9": "1 Se at 1.62 to 1.63 Å and 1 Rb at 2.89 to 2.97 Å"}, "shortest_distances_of_other_pairs_Å": {"Rb–V": 3.78}, "lowest_mixture_of_other_formulas": [{"formula": "(H3O)(H5O2)(SeO4)·5H2O", "space_group": "Cc", "share_of_atoms": 0.51, "formation_energy_eV_per_atom": -0.987, "structure_is_by_analogy": true}, {"formula": "RbHSeO4", "space_group": "P2_12_12_1", "share_of_atoms": 0.259, "formation_energy_eV_per_atom": -1.194, "structure_is_from": "the Materials Project"}, {"formula": "RbV3O8", "space_group": "P2_1/m", "share_of_atoms": 0.21, "formation_energy_eV_per_atom": -2.53, "structure_is_from": "the Materials Project"}, {"formula": "RbV3O6(SeO3)2", "space_group": "P6_3", "share_of_atoms": 0.018, "formation_energy_eV_per_atom": -1.949, "structure_is_from": "the Materials Project"}, {"formula": "O2", "space_group": "C2/m", "share_of_atoms": 0.002, "formation_energy_eV_per_atom": -0.028, "structure_is_from": "the Materials Project"}], "energy_above_that_mixture_meV_per_atom": 1}, "notes_on_the_results": {"notes": ["DFT reaches this structure both by itself and after a learned potential has taken the relaxation's first steps. No distortion of lower symmetry was looked for, except any that an order of spins or orbitals brings, so the crystal may be unstable against one.", "Through its 6 O, V shares corners with 2 Se. Through its 4 O, Se shares corners with 2 V. That count leaves out Rb.", "The formation energy is relative to bcc Rb, bcc V, H₂ molecules, trigonal Se and O₂ molecules.", "The relaxed crystal is itself among the listed phases, one from the Materials Project, and the Materials Project or the COD lists a sample in its space group.", "No moments survive from a start with parallel spins.", "The band gap is indirect, from the zone-boundary point k = (0, 0, 0.5) to the zone-boundary point k = (0.5, 0, 0). The least direct gap lies at the zone-boundary point k = (0.5, 0, 0). Here k is in the reciprocal axes of the conventional cell."]}, "run_times": {"relaxation_and_ground_state": ["The learned potential PET-OMat, first guess at the structure, which DFT may not use (36 atoms): 13 s on 4 vCPUs (AMD EPYC).", "r²SCAN single point, 3 runs (36 atoms): from 15 s (24 k-points, spin-polarised) to 18 s (96 k-points) on 16 vCPUs (AMD EPYC), summing to 49 s.", "r²SCAN relaxation, 2 runs (36 atoms): 19 s (24 k-points, 9 steps) and 21 s (20 k-points, 7 steps) on 16 vCPUs (AMD EPYC).", "r²SCAN single point with band energies, 3 runs (36 atoms, 24 k-points): from 13 s (bands at 10 k-points) to 33 s (bands at 86 k-points) on 16 vCPUs (AMD EPYC), summing to 66 s.", "Together these used 42 vCPU-minutes."]}}